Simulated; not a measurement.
{"fragment": "SiH2Br2", "formula": "SiH2Br2", "face": "TaSi₂(10-12)", "about": "Part of a network of reactions for the thermal atomic layer deposition of TaSi2 on itself. The slab was cut from the crystal at rev-vdW-DF2's lattice (a = 4.800, c = 6.586 Å), and is 7.6 Å thick, with its lowest 52% of atoms held and Si outermost. In rev-vdW-DF2 it had the lowest surface energy of 24 endings of 6 low-index faces that aren't polar, each in its smallest cell, at chemical potentials midway between those of the film's equilibria with its two neighbouring solids. In rev-vdW-DF2's tests of this slab with Cl, CO and an adatom, a finer k-mesh than the energies' moved an energy of adsorption by up to 0.009 eV (0.6%), a wider cell (where the site was the same) by 0.01 eV (0.7%), and more held layers by 0.06 eV (3.8%), where the percentages are of those energies' mean size.", "method": "Plane-wave PAW DFT. rev-vdW-DF2 made the structures and vibrations, from starts that learned potentials proposed, and r²SCAN+rVV10, optB88-vdW and RPBE are single points on those structures. optB88-vdW is close kin to rev-vdW-DF2, so their agreement shows little, and RPBE has no dispersion, so it binds large fragments too weakly. A star marks what is adsorbed. Each fragment is alone in its cell on a clean face, where a film that grows is crowded and rough. Energies are electronic, with no zero-point energy unless they say so. The slab is Ta27Si60, with its lowest 45 atoms held, in a cell of 1.53 nm² by 25 Å, with a dipole correction. Its k-mesh is 2×2 shifted for structures and 3×3 shifted for energies, which are extrapolated from a Gaussian smearing of 0.2 eV. Each energy had a search for lower electronic states. rev-vdW-DF2's also tested for a magnet, and the other methods have spin only where it found one. Free molecules and solids were relaxed in rev-vdW-DF2 too, in cells and meshes of their own, and each method has one cutoff for them and the slab. Atoms count as bonded within 1.22 times the sum of their covalent radii plus 0.1 Å, and hollows of different stacking aren't told apart. Wavenumbers are with the slab held still, so by the reduced mass the stretch of a bond to one of its atoms is too low, by up to about half where that atom is much the lighter.", "search": "The learned potential PET-MAD relaxed 112 starts, which were made by bringing the free molecule down onto the face, and as that could put its centre on the slab, 48 more that were docked. It then tried 64 changes to the lowest. Another learned potential relaxed 144 more starts. DFT relaxed 3 of the proposed structures.", "known_errors": ["Against 9 binding energies of H, O and small molecules on Ru, Rh and Ir, derived from measurements, the mean absolute error was 0.33 eV (29% of the mean size) in rev-vdW-DF2, 0.49 (43%) in r²SCAN+rVV10, 0.33 (29%) in optB88-vdW and 0.29 (25%) in RPBE. In rev-vdW-DF2, all of them were too strong. RPBE's error is mostly that of NH₃ and two alkanes, which it binds too weakly or not at all. In rev-vdW-DF2, 7 differences between them of over 0.2 eV (0.61 on average) were 25% off, and 100% had the right sign. So rev-vdW-DF2 missed our pass mark (0.2 eV and 25%, with differences under 50% off and 85% right in sign). Trends between faces are barely tested. No measured case had a halogen, a precursor or a large ligand, or was on Mo or a compound.", "A random 75 early fragments were searched again, about three times as hard and from another seed. In rev-vdW-DF2 that found a state over 0.1 eV lower (3% of a mean formation energy) in 6 of them, by at most 0.8 eV. The larger ones among them had had about 50 to 65 starts on PET-MAD, where later ones have 112."], "first_starts_that_became_something_else_on_PET-MAD": {"SiHBr* + Br* + H*": 8, "SiHBr2* + H*": 5}, "adsorption_energy_eV": {"reaction": "SiH2Br2(g) → SiH2Br2*", "rev-vdW-DF2": -0.98, "r²SCAN+rVV10": -1.0, "optB88-vdW": -0.83, "RPBE": -0.02, "range": "0.98 eV, 139% of their mean size (0.17 eV without RPBE)", "signs": "too near zero to tell"}, "formation_energy_eV": {"reaction": "2 HBr(g) + SiH4(g) → SiH2Br2* + 2 H2(g)", "rev-vdW-DF2": -2.51, "r²SCAN+rVV10": -2.6, "optB88-vdW": -2.4, "RPBE": -1.4, "range": "1.20 eV, 54% of their mean size (0.20 eV without RPBE)", "signs": "agree"}, "desorption": {"about": "Whole, by detailed balance with an ideal gas, assuming that every collision sticks with no barrier, on 15 sites a nm². It may react sooner. The adsorbate's atoms vibrate harmonically on a rigid slab, with imaginary modes and those under 50 cm⁻¹ raised to that, which understates the entropy of what is loosely bound.", "°C": [200, 300, 400], "rev-vdW-DF2_zero_point_change_on_adsorbing_eV": -0.04, "free_energy_of_adsorption_at_10_Pa_eV": {"rev-vdW-DF2": [0.28, 0.54, 0.8], "r²SCAN+rVV10": [0.26, 0.53, 0.79], "optB88-vdW": [0.43, 0.69, 0.95]}, "log10_rate_constant_per_s": {"rev-vdW-DF2": [6.7, 8.5, 9.7], "r²SCAN+rVV10": [6.6, 8.4, 9.6], "optB88-vdW": [8.3, 9.8, 10.8], "range": [1.7, 1.4, 1.2]}, "unbound_at_this_structure_or_too_weakly_bound_for_a_rate_in": ["RPBE"]}, "in_rev-vdW-DF2": {"bonded": "Si to 1 Si and 2 Ta; H to 1 Ta (×2)", "bonds_to_the_slab_Å": {"Si2–Ta(s)": [2.65, 2.67], "Si2–Si(s)": [2.67], "H3–Ta(s)": [1.91], "H4–Ta(s)": [1.9]}, "own_bonds_Å": {"Br1–Si2": 2.31, "Si2–H3": 1.68, "Si2–H4": 1.73, "Si2–Br5": 2.29}, "bader_charge_e": -0.7, "bader_charges_e": {"Br1": -0.6, "Si2": 1.61, "H3": -0.56, "H4": -0.52, "Br5": -0.63}, "work_function_eV": {"clean": 4.94, "with_it": 5.03}, "d_band_centre_of_the_bonded_atoms_when_clean_eV": 0.62, "largest_move_of_a_slab_atom_Å": 0.17, "wavenumbers_cm-1": "36 38 47 90 97 154 197 349 390 524 557 967 1189 1417 1460", "poses_and_their_eV_above_it_on_the_structures_mesh": [["Si to 1 Si and 2 Ta; H to 1 Ta (×2)", 0.0], ["Br to 1 Si; Si to 1 Si and 1 Ta; H to 1 Ta", 0.18]], "structure_Å": "Br1 0.00 0.00 2.88; Si2 -1.29 -0.99 1.25; H3 -0.25 -2.32 1.24; H4 -1.94 0.54 0.79; Br5 -2.99 -1.72 2.61; Ta(s) -1.59 0.27 -1.06; Ta(s) -0.24 -2.56 -0.65; Si(s) 0.88 -0.11 -0.03"}, "doubts": ["Some of these results are doubtful; see the notes after them."], "notes_on_the_results": {"doubts": ["In DFT 1 of its 3 starts didn't stay whole, and the lowest of those became SiH2Br* + Br*, so this minimum may be a high and short-lived one, whose energy is no guide to how strongly the face binds it."]}, "run_times": ["a search for a fragment's poses with the learned potential PET-MAD (92 atoms): 962 s on 16 vCPUs (AMD EPYC).", "relaxations with a learned potential, and not DFT (92 atoms): 16 s on one shared H100.", "rev-vdW-DF2 relaxation of a slab, 4 runs (87 to 92 atoms): 36 to 339 s each on 16 vCPUs (AMD EPYC).", "rev-vdW-DF2 single point on a slab, with a search for lower electronic states, 3 runs (87 to 92 atoms): 24 to 519 s each on 16 vCPUs (AMD EPYC).", "r²SCAN+rVV10 single point on a slab, with a search for lower electronic states, 2 runs (87 to 92 atoms): 135 to 299 s each on 16 vCPUs (AMD EPYC).", "optB88-vdW single point on a slab, with a search for lower electronic states, 2 runs (87 to 92 atoms): 43 to 78 s each on 16 vCPUs (AMD EPYC).", "RPBE single point on a slab, with a search for lower electronic states, 2 runs (87 to 92 atoms): 48 to 108 s each on 16 vCPUs (AMD EPYC, Intel Xeon).", "rev-vdW-DF2 force constants of an adsorbate by finite differences in the DFT code (92 atoms): 737 s on 16 vCPUs (AMD EPYC)."]}